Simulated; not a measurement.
{"step": "TiCpCl3* + Al* → TiCpCl2* + AlCl*", "abbreviations": {"Cp": "cyclopentadienyl, C5H5"}, "face": "Al₃Ti(110)", "about": "Part of a network of reactions for the thermal atomic layer deposition of Al3Ti on itself. The slab was cut from the crystal at rev-vdW-DF2's lattice (a = 3.833, c = 8.610 Å), and is 8.1 Å thick, with its lowest 57% of atoms held and Al outermost. In rev-vdW-DF2 it had the lowest surface energy of 23 endings of 9 low-index faces that aren't polar, each in its smallest cell, at chemical potentials midway between those of the film's equilibria with its two neighbouring solids. In rev-vdW-DF2's tests of this slab with Cl, CO and an adatom, a finer k-mesh than the energies' moved an energy of adsorption by up to 0.03 eV (1.9%), a wider cell (where the site was the same) by 0.007 eV (0.5%), and more held layers by 0.07 eV (4.5%), where the percentages are of those energies' mean size.", "method": "Plane-wave PAW DFT in our DFT code. rev-vdW-DF2 made the structures and vibrations, from starts that learned potentials proposed, and r²SCAN+rVV10, optB88-vdW and RPBE are single points on those structures. optB88-vdW is close kin to rev-vdW-DF2, so their agreement shows little, and RPBE has no dispersion, so it binds large fragments too weakly. A star marks what is adsorbed. Each fragment is alone in its cell on a clean face, where a film that grows is crowded and rough. Energies are electronic, with no zero-point energy unless they say so. The slab is Al88Ti24, with its lowest 64 atoms held, in a cell of 1.87 nm² by 27.5 Å, with a dipole correction. Its k-mesh is 2×2 shifted for structures and 2×2 shifted for energies, which are extrapolated from a Gaussian smearing of 0.2 eV. Each energy had a search for lower electronic states. rev-vdW-DF2's also tested for a magnet, and the other methods have spin only where it found one. Wavenumbers are with the slab held still, so by the reduced mass the stretch of a bond to one of its atoms is too low, by up to about half where that atom is much the lighter. Reactants and products are each at their lowest found, and apart, from runs that aren't among those timed here. For a metal complex that any cycle doses, a whole silane, H2, O2, O3 and N2O, that is only among the forms in which it lands from the gas. Atoms count as bonded within 1.22 times the sum of their covalent radii plus 0.1 Å, and hollows of different stacking aren't told apart.", "search": "The learned potential PET-MAD began 18 scans and 40 guesses with the bonds half made, and refined the lowest, which it also tried at 24 other places. Another learned potential climbed from 32 copies of the lowest tops. DFT tried 3 of the lowest paths, and a lower one may exist. Moves between sites and conformers are taken to be faster than the step. One calculator jumped between all these structures, which is the likely cause of any warning on its trajectory's energy.", "known_errors": ["Against 15 barriers of small molecules on Ru, Rh, Ir and NiAl, derived from measurements (three are those of functionals that match molecular beams, one of them RPBE), the mean absolute error was 0.41 eV (46% of the mean size) in rev-vdW-DF2, 0.50 (55%) in r²SCAN+rVV10, 0.35 (39%) in optB88-vdW and 0.16 (18%) in RPBE. On average rev-vdW-DF2 put the 7 from the gas 0.56 eV (77%) too low, the 5 splittings on the surface 0.29 eV (31%) too low and the 3 recombinations 0.28 eV (22%) too high. In rev-vdW-DF2, 29 differences between them of over 0.2 eV (0.87 on average) were 58% off, and 86% had the right sign. So rev-vdW-DF2 missed our pass mark (0.2 eV and 25%, with differences under 50% off and 85% right in sign). RPBE met it. Trends between faces are barely tested. No measured case had a halogen, a precursor or a large ligand, or was on Mo or a silicide.", "In all 26 whole reactions that were checked against tabulated enthalpies (of metal halides, carbonyls and RuO₄), all four methods put the way from the gaseous precursor to the film too far uphill, by a mean 1.6 to 1.9 eV a molecule (47% to 57% of the mean size). Their spread doesn't show this error, and how it's shared among the steps is unknown.", "A random 162 steps were searched again on PET-MAD alone, about three times as hard and from another seed. In rev-vdW-DF2 its top was over 0.1 eV lower (about 14% of a typical barrier) in 24, and that much higher in 11. Only 10 of the lower ones were converged saddles that lead to the products, and those were at most 0.5 eV lower.", "As a test of the program alone, VASP made r²SCAN+rVV10 single points on the same structures for 1099 steps of smaller fragments without spin. Its barriers differed from our DFT code's by a mean 0.004 eV (0.6% of their mean size), and by at most 0.03."], "outcome": "The top is a saddle that was converged on DFT's forces, with a negative curvature along its mode. DFT relaxations from its two sides gave the structures before and after it. Those could stop at 0.05 eV/Å, so either may be a shelf and no true minimum.", "top_above_the_reactants_eV": {"rev-vdW-DF2": 0.42, "r²SCAN+rVV10": 0.56, "optB88-vdW": 0.48, "RPBE": 1.03, "range": "0.61 eV, 98% of their mean size (0.14 eV without RPBE)"}, "reaction_energy_eV": {"rev-vdW-DF2": -1.15, "r²SCAN+rVV10": -1.22, "optB88-vdW": -1.03, "RPBE": -0.77, "range": "0.45 eV, 43% of their mean size (0.19 eV without RPBE)", "signs": "agree"}, "rates": {"about": "By transition-state theory, at kT/h over the highest in free energy of the top and the two sides, with no tunnelling, diffusion or count of equivalent paths. Where two fragments meet, a constant is per site, and is to be multiplied by both coverages. The adsorbate's atoms vibrate harmonically on a rigid slab, with imaginary modes and those under 50 cm⁻¹ raised to that, which understates the entropy of what is loosely bound.", "°C": [200, 300, 400], "forward": {"rev-vdW-DF2_zero_point_change_to_the_top_eV": -0.01, "rev-vdW-DF2_prefactor_over_the_top_at_300_°C_per_s": "5.4e+11", "log10_rate_constant_per_s": {"rev-vdW-DF2": [7.3, 8.1, 8.7], "r²SCAN+rVV10": [5.8, 6.9, 7.6], "optB88-vdW": [6.7, 7.6, 8.2], "RPBE": [0.8, 2.7, 4.1], "range": [6.5, 5.4, 4.6], "range_without_RPBE": [1.5, 1.2, 1.1]}}, "backward": {"rev-vdW-DF2_zero_point_change_to_the_top_eV": -0.01, "rev-vdW-DF2_prefactor_over_the_top_at_300_°C_per_s": "2.2e+12", "log10_rate_constant_per_s": {"rev-vdW-DF2": [-4.2, -1.3, 0.8], "r²SCAN+rVV10": [-6.4, -3.1, -0.8], "optB88-vdW": [-3.6, -0.8, 1.2], "RPBE": [-6.7, -3.3, -1.0], "range": [3.1, 2.5, 2.2], "range_without_RPBE": [2.8, 2.3, 2.0]}}}, "in_rev-vdW-DF2": {"apart": {"TiCpCl3*": "Cl to 1 Al (×2)", "Al*": "Al to 5 Al", "AlCl*": "Al to 4 Al and 1 Ti", "TiCpCl2*": "Ti to 4 Al and 1 Ti; Cl to 1 Al (×2)"}, "along_the_path": {"before": {"eV_against_the_top_on_the_structures_mesh": -0.56, "parting_Ti1–Cl14_Å": 2.56, "forming_Cl14–Al15_Å": 6.3, "bonded": "Ti to 2 Al; Cl to 1 Al (×3); Al to 5 Al"}, "top": {"eV_against_the_top_on_the_structures_mesh": 0.0, "parting_Ti1–Cl14_Å": 2.57, "forming_Cl14–Al15_Å": 3.02, "bonded": "Ti to 2 Al; Cl to 1 Al (×3); Al to 3 Al and 1 Ti"}, "after": {"eV_against_the_top_on_the_structures_mesh": -1.41, "parting_Ti1–Cl14_Å": 5.65, "forming_Cl14–Al15_Å": 2.13, "bonded": "Ti to 4 Al and 1 Ti; Cl to 1 Al (×2); Al to 4 Al and 1 Ti"}}, "at_the_top": {"bonds_to_the_slab_Å": {"Ti1–Al(s)": [2.99, 3.29], "Cl12–Al(s)": [2.29], "Cl13–Al(s)": [2.35], "Cl14–Al(s)": [2.37], "Al15–Al(s)": [2.63, 2.77, 3.12], "Al15–Ti(s)": [2.77]}, "own_bonds_Å": {"Ti1–C2": 2.36, "Ti1–C4": 2.34, "C2–C4": 1.42, "Ti1–C6": 2.39, "C4–C6": 1.42, "Ti1–C8": 2.44, "C6–C8": 1.42, "Ti1–C10": 2.42, "C2–C10": 1.42, "C8–C10": 1.42, "Ti1–Cl12": 2.58, "Ti1–Cl13": 2.57, "Ti1–Cl14": 2.57}, "bader_charge_e": -1.29, "bader_charges_e": {"Ti1": 1.45, "C2": -0.14, "C4": -0.13, "C6": -0.13, "C8": -0.17, "C10": -0.12, "Cl12": -0.8, "Cl13": -0.8, "Cl14": -0.82, "Al15": 0.06}, "work_function_eV": {"clean": 4.31, "with_it": 4.16}, "d_band_centre_of_the_bonded_atoms_when_clean_eV": 1.23, "moment_of_the_cell_μB": 0.46, "largest_move_of_a_slab_atom_Å": 0.26, "wavenumbers_cm-1": "37i 30 42 54 62 70 103 133 141 153 165 165 173 182 188 218 220 257 285 298 337 586 589 794 806 818 825 829 890 901 1004 1016 1056 1060 1125 1252 1361 1365 1421 1432 3117 3134 3141 3152 3160", "structure_Å": "Ti1 0.00 0.00 2.28; C2 -0.62 -0.47 4.50; H3 -1.15 0.30 5.05; C4 0.78 -0.62 4.40; H5 1.53 0.02 4.86; C6 1.05 -1.73 3.55; H7 2.03 -2.09 3.25; C8 -0.20 -2.28 3.14; H9 -0.34 -3.19 2.55; C10 -1.22 -1.50 3.72; H11 -2.29 -1.66 3.59; Cl12 2.53 0.51 2.20; Cl13 0.12 2.55 2.56; Cl14 -2.47 0.68 2.21; Al15 -3.54 3.36 1.33; Al(s) -2.41 -0.34 0.06; Al(s) -0.25 -2.01 0.07; Al(s) 2.38 1.23 0.03; Al(s) 0.18 2.88 0.23; Ti(s) -4.29 3.82 -1.29; Al(s) -2.13 2.15 -1.18; Al(s) -1.75 4.77 0.01; Al(s) -4.64 1.25 -0.10"}}, "notes": ["TiCpCl3* is taken as it lands from the gas, with no full bond from its Ti to the slab. A form with one may be much lower, and may be the one in which it lands on another face.", "Whatever has over nine atoms other than H is in a wider cell than the rest. Each energy is taken against its own cell's clean slab."], "doubts": ["Some of these results are doubtful; see the notes after them."], "notes_on_the_results": {"doubts": ["TiCpCl3* has a moment in r²SCAN+rVV10 that differs from rev-vdW-DF2's by over 2 μB, so that energy may include the slab's own magnetism.", "TiCpCl2* has a moment in r²SCAN+rVV10 that differs from rev-vdW-DF2's by over 2 μB, so that energy may include the slab's own magnetism.", "The minimum just before the top, with the reactants side by side, lies 0.14 eV below them apart, so the barrier from there is that much higher."]}, "run_times": ["a search for a fragment's poses with the learned potential PET-MAD (126 atoms): 794 s on 16 vCPUs (AMD EPYC).", "a search for a step's saddles with the learned potential PET-MAD (127 atoms): 3,705 s on 16 vCPUs (AMD EPYC).", "rev-vdW-DF2 search for a saddle and its ends in our DFT code, with the learned potential PET-MAD choosing the steps, 2 runs (127 atoms): 1,548 to 4,683 s each on 16 vCPUs (AMD EPYC).", "rev-vdW-DF2 relaxation of a slab in our DFT code (112 atoms): 39 s on 16 vCPUs (AMD EPYC).", "rev-vdW-DF2 single point on a slab in our DFT code, with a search for lower electronic states, 3 runs (112 to 127 atoms): 21 to 306 s each on 16 vCPUs (AMD EPYC).", "r²SCAN+rVV10 single point on a slab in our DFT code, with a search for lower electronic states, 2 runs (112 to 127 atoms): 121 to 1,015 s each on 16 vCPUs (AMD EPYC).", "optB88-vdW single point on a slab in our DFT code, with a search for lower electronic states, 2 runs (112 to 127 atoms): 41 to 229 s each on 16 vCPUs (AMD EPYC).", "RPBE single point on a slab in our DFT code, with a search for lower electronic states, 2 runs (112 to 127 atoms): 27 to 237 s each on 16 vCPUs (AMD EPYC, Intel Xeon).", "searches for saddles and their ends with a learned potential, and not DFT (127 atoms): 11 s on one shared H100.", "rev-vdW-DF2 force constants of an adsorbate by finite differences in our DFT code, 3 runs (127 atoms): 1,263 to 2,045 s each on 16 vCPUs (AMD EPYC, Intel Xeon)."]}